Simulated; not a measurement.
{"formula": "CdPaI2F6", "space_group": "Cmmm", "property": "relaxed structure and formation energy", "method": {"name": "r²SCAN+rVV10", "program": "dft", "known_error": "On compounds of Pa to Cm in our tests, with or without rVV10, it missed over 50 measured formation enthalpies by 0.07 to 0.08 eV per atom and 147 volumes by 2.2% on average. Its competing phases and elements may have used any of our builds. Put on one zero, their energies agreed within 0.13 meV per atom in nine of ten, but about one magnetic run in fifty ended in another state."}, "notes": ["The values with spin–orbit coupling rest on a further run, with no atom moved. All the others leave it out. With Pa to Cm we haven't tested the coupling's effect on the formation energy against measurement, and it can differ much between functionals and between programs.", "The hull is built from a list of measured and predicted phases of these elements, in the same method. Most of those were relaxed by a learned potential and then loosely by DFT, which in a few left the potential's cell as it was.", "In our tests the cohesive energies of Th to Cm missed by up to 1 eV per atom.", "The states at the Fermi level are averaged over about 0.1 eV.", "A label such as F1 counts that element's sites, in the structure's order.", "Our list of phases has no other structure of this formula, so none was compared.", "Few compounds of Pa have been made, so a missing competing phase is likelier than usual.", "Protactinium has no stable isotope, so this crystal is radioactive."], "caution": "Some of these results are doubtful; see the notes after them.", "values": {"formation_energy_eV_per_atom": -2.831, "energy_above_hull_meV_per_atom": 82, "cohesive_energy_eV_per_atom": 4.47, "band_gap_eV": 0.0, "states_at_fermi_level_per_eV_per_atom": 0.05, "unenhanced_sommerfeld_coefficient_mJ_per_K2_per_mol_of_atoms": 0.13, "density_g_per_cm3": 5.16, "volume_Å3_per_atom": 22.88, "magnetic_order": "none", "formation_energy_with_spin_orbit_eV_per_atom": -2.841, "band_gap_with_spin_orbit_eV": 0.0, "states_at_fermi_level_with_spin_orbit_per_eV_per_atom": 0.06, "dimensions_of_bonding": 3, "is_polar": false, "nearest_neighbours_Å": {"Pa–F": 2.03, "Cd–F": 2.4, "Cd–I": 2.75}, "neighbours": {"Cd": "4 F at 2.40 Å and 2 I at 2.75 Å [CdF₄I₂ octahedron, uneven bonds]", "Pa": "6 F (2 at 2.03 and 4 at 2.15 Å) [PaF₆ octahedron]", "I": "1 Cd at 2.75 Å and 2 I at 3.17 Å", "F1": "1 Pa at 2.03 Å", "F2": "1 Pa at 2.15 Å and 1 Cd at 2.40 Å"}, "lowest_mixture_of_other_formulas": [{"formula": "PaF5", "space_group": "I-42d", "share_of_atoms": 0.6, "formation_energy_eV_per_atom": -4.044, "structure_is_from": "our own calculations"}, {"formula": "CdF2", "space_group": "Fm-3m", "share_of_atoms": 0.15, "formation_energy_eV_per_atom": -2.529, "structure_is_from": "the Materials Project"}, {"formula": "CdI2", "space_group": "P6_3mc", "share_of_atoms": 0.15, "formation_energy_eV_per_atom": -0.71, "structure_is_from": "the Materials Project"}, {"formula": "I2", "share_of_atoms": 0.1}], "energy_above_that_mixture_meV_per_atom": 82}, "structure": {"cell": {"a": 6.339, "b": 11.086, "c": 6.511}, "sites": [["Cd", "2a", 0, 0, 0], ["Pa", "2c", 0.5, 0, 0.5], ["I", "4i", 0, 0.2483, 0], ["F", "4j", 0, 0.3165, 0.5], ["F", "8o", 0.2606, 0, 0.2665]], "relaxed_in": "r²SCAN+rVV10", "before_relaxation": {"source": "a calculated one from the Alexandria database", "space_group": "Cmmm", "cell": {"a": 6.469, "b": 12.01, "c": 6.652}, "sites": [["Cd", "2a", 0, 0, 0], ["Pa", "2c", 0.5, 0, 0.5], ["I", "4i", 0, 0.2314, 0], ["F", "4j", 0, 0.3289, 0.5], ["F", "8o", 0.2673, 0, 0.2685]]}}, "notes_on_the_results": {"notes": ["DFT reaches this structure both by itself and after a learned potential has taken the relaxation's first steps. No distortion of lower symmetry was looked for, except any that an order of spins or orbitals brings, so the crystal may be unstable against one.", "Through its 2 I and 4 F, Cd shares corners with 4 Pa. Through its 6 F, Pa shares corners with 4 Cd.", "The formation energy is relative to hcp Cd, tetragonal Pa, solid I₂ and F₂ molecules.", "No lower state came from starting with parallel spins. The first, coarse run had moments, which died in the relaxation.", "In our runs, under 1% of the halogen-rich crystals that began from a measured structure were metals without moments. So the real crystal may distort, split its valences or take moments, and have a gap, though HSE06 seldom opened one in such a metal's own structure."]}, "run_times": {"relaxation_and_ground_state": ["The learned potential PET-MAD, first guess at the structure, which DFT may not use (10 atoms): 14 s on 4 vCPUs (AMD EPYC).", "r²SCAN+rVV10 single point, 5 runs (10 atoms): from 15 s (96 k-points, light settings) to 30 s (96 k-points, spin-polarised, light settings) on 4 vCPUs (Intel Xeon), summing to 1.8 min.", "r²SCAN+rVV10 single point (10 atoms, 448 k-points): 15 s on 16 vCPUs (Intel Xeon).", "r²SCAN+rVV10 relaxation, 5 runs (10 atoms): from 6 s (72 k-points, 2 steps) to 22 s (180 k-points, spin-polarised, 7 steps) on 16 vCPUs, summing to 73 s.", "r²SCAN+rVV10 single point with band energies (10 atoms, 200 k-points, bands at 186 k-points): 16 s on 16 vCPUs (Intel Xeon).", "r²SCAN+rVV10 single point with density of states (10 atoms, 90 k-points, 720-point k-mesh for the density of states): 14 s on 16 vCPUs (Intel Xeon).", "r²SCAN+rVV10+SOC single point with density of states (10 atoms, 90 k-points, 720-point k-mesh for the density of states): 29 s on 16 vCPUs (AMD EPYC).", "Together these used 47 vCPU-minutes."]}}